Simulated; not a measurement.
{"formula": "LiTlPdO4", "space_group": "Imma", "property": "electric field gradients and quadrupole couplings", "method": {"name": "r²SCAN", "program": "dft", "known_error": "In our tests on 74 crystals, 83 quadrupole couplings of various elements lay typically 10% from the measured ones, and within 25% four times in five, though small ones can be far off."}, "notes": ["The gradients are for atoms at rest. Vzz is the tensor's principal value of largest size. A coupling is the size of eQVzz/h, for the isotope's tabulated quadrupole moment Q (Stone, IAEA, INDC(NDS)-0833, 2021). A site's number counts its element's sites in the structure's order.", "Spin–orbit coupling is left out, which can move the gradients at and beside Tl. In our tests it moved some heavy elements' by next to nothing, and Bi's in Bi₂Se₃ by over half.", "We haven't compared a gradient at Tl with measurement, so the known error doesn't cover it.", "The remaining notes are on the crystal's structure and ground state.", "In our tests on compounds of Rh, Ir, Pd, Pt or Au with oxygen or a halogen, the gap in r²SCAN was typically 30 to 50% narrower than HSE06's, which may itself be too wide."], "caution": "Some of these results are doubtful; see the notes after them.", "structure": {"cell": {"a": 6.088, "b": 6.641, "c": 9.099}, "sites": [["Li", "4e", 0, 0.25, 0.5896], ["Tl", "4a", 0, 0, 0], ["Pd", "4c", 0.25, 0.25, 0.25], ["O", "8h", 0, 0.0493, 0.2517], ["O", "8i", 0.2451, 0.25, 0.0296]], "relaxed_in": "r²SCAN", "starting_structure": "a calculated one from the Alexandria database"}, "values": {"sites": {"Li": {"Vzz_1e21_V_per_m2": 0.149, "asymmetry": 1.0, "isotope": "7Li", "quadrupole_coupling_size_MHz": 0.144, "highest_NQR_line_MHz": 0.083}, "Tl": {"Vzz_1e21_V_per_m2": 22.1, "asymmetry": 0.93}, "Pd": {"Vzz_1e21_V_per_m2": null}, "O1": {"Vzz_1e21_V_per_m2": -9.47, "asymmetry": 0.4, "isotope": "17O", "quadrupole_coupling_size_MHz": 5.86, "highest_NQR_line_MHz": 1.71}, "O2": {"Vzz_1e21_V_per_m2": 8.01, "asymmetry": 0.59, "isotope": "17O", "quadrupole_coupling_size_MHz": 4.96, "highest_NQR_line_MHz": 1.4}}}, "ground_state": {"method": "r²SCAN", "program": "dft", "energy_above_hull_meV_per_atom": 78, "magnetic_order": "none"}, "notes_on_the_results": {"notes": ["In 10²¹ V/m², Vzz comes out as −4.82 (asymmetry 0.11) at Pd. That isn't given as a value, since it's what is left of large parts that cancel, on which our codes have disagreed.", "Where the asymmetry is near 1, Vzz's sign and axis say little."]}, "run_times": {"this_property": ["r²SCAN single point with electric field gradients (14 atoms, 192 k-points): 19 s on 4 vCPUs (Intel Xeon)."]}}